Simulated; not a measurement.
{"formula": "Li2CuPtO4", "space_group": "P2/m", "property": "refractive index and optical absorption", "method": {"name": "r²SCAN by independent particles, moved to HSE06's gap, without excitons, local fields, phonons or spin–orbit coupling", "program": "dft", "known_error": "We have no test on magnets, and in our tests on 54 other crystals with direct gaps over 1.2 eV, it missed the refractive index measured below the gap by 3% on average."}, "notes": ["The onsets share the error of HSE06's gap. In our tests on nine magnetic oxides of copper, HSE06's gap was always wider than the measured one, by 1.4 eV on average.", "The remaining notes are on the crystal's structure and ground state.", "r²SCAN binds monovalent Cu in oxides too weakly against divalent Cu and the metal, by about 0.1 eV for each Cu atom in our test against measurement. So it makes Cu₂O unstable against CuO and Cu, though the real one is stable.", "r²SCAN can choose the wrong magnetic order, or give one to a crystal that really has none."], "caution": "Some of these results are doubtful; see the notes after them.", "structure": {"cell": {"a": 5.302, "b": 2.927, "c": 5.665, "beta": 118.57}, "sites": [["Li", "1a", 0, 0, 0], ["Li", "1h", 0.5, 0.5, 0.5], ["Cu", "1c", 0, 0, 0.5], ["Pt", "1e", 0.5, 0.5, 0], ["O", "2m", 0.447, 0, 0.2197], ["O", "2n", 0.0675, 0.5, 0.7568]], "relaxed_in": "r²SCAN", "starting_structure": "a calculated one from the Alexandria database"}, "values": {"refractive_index_at_long_wavelengths": 2.23, "electronic_permittivity": 4.98, "refractive_index_at_589_nm": 2.32, "refractive_index_at_589_nm_by_polarisation": {"at 20° from a": 2.16, "at 48° from c": 2.37, "at 4° from b": 2.43}, "birefringence_at_long_wavelengths": 0.213, "birefringence_at_589_nm": 0.262, "abbe_number": 17, "onset_of_direct_absorption_at_1_per_μm_eV": 3.43, "onset_above_band_gap_eV": 0.33, "onset_of_direct_absorption_at_10_per_μm_eV": 3.48, "direct_absorption_at_589_nm_per_μm": 0, "efficiency_of_an_ideal_solar_cell_0.5_μm_thick_by_direct_absorption_percent": 1.7}, "ground_state": {"method": "r²SCAN", "program": "dft", "energy_above_hull_meV_per_atom": 41, "magnetic_order": "antiferromagnetic"}, "notes_on_the_results": {"notes": ["Every transition is moved up by 1.87 eV, which makes the least direct gap 3.26 eV, as in HSE06. The band gap in HSE06 is 3.10 eV, and without phonons nothing is absorbed between the two.", "The transition across r²SCAN's least direct gap is forbidden or nearly so: its Kane energy 2|p|²/m is under 0.01 eV. No transition at that point up to 3.0 eV higher has a mean Kane energy of 1 eV.", "Some polarisation reaches 1 per μm at 3.35 eV, and at 3.53 eV all of them do, a spread of 0.18 eV. The first polarisation lies at 28° from b and the last at 36° from a, 79° apart.", "Up to 10 eV, the mean ε₂, smoothed by 0.1 eV, has peaks of 2.7 at 3.6 eV, 5.9 at 5.8 eV and 6.3 at 7.7 eV.", "Sunlight (AM1.5G) offers 1.3 mA/cm² above the band gap of 3.10 eV, of which a film 500 nm thick on a mirror, with no reflection at its front, absorbs 0.7 by direct transitions. With only the radiative loss of a perfect absorber with that gap, a film's efficiency would be 1.7%. That is as uncertain as the absorption near the edge.", "The shift exceeds the gap that it corrects, so the strength of the absorption near the edge is uncertain. Where that absorption is strong, the index is uncertain too, even at long wavelengths. In a magnet one shift for all transitions is crude, and those within an ion's own shell, which colour many such crystals, are missing. Its magnetic order, with its orbitals, has less symmetry than the given structure, and so adds to any difference between polarisations. Domains, or warmth, would average that part out. If p, d or f levels of Pt form a band edge, spin–orbit coupling mixes them, which can brighten a weak or forbidden transition, though not one that parity forbids, and can shrink the spread between polarisations.", "The remaining notes are on the crystal's structure and ground state.", "In rougher runs, whose k-points may differ, another magnetic order lies only 2.3 meV per Cu above the one that is given, and has a gap in r²SCAN that is about 0.4 eV narrower.", "A non-collinear magnetic order, of which none was calculated, is likely to be lower.", "In its magnetic order, a distortion shifts atoms by up to 0.07 Å, which is averaged out in the structure that is given.", "Without a U, the gap in r²SCAN of a compound with moments on an open d shell can be several times too narrow."]}, "run_times": {"this_property": ["HSE06 single point with band energies (32 atoms, 24 k-points, bands at 7 k-points, spin-polarised): 2.1 min on 16 vCPUs (Intel Xeon).", "r²SCAN single point with independent-particle optics (32 atoms, 144 k-points, 36-point k-mesh for the optics, 231 bands, k·p interpolation between the k-points, spin-polarised): 2.9 min on 16 vCPUs (Intel Xeon).", "r²SCAN single point with independent-particle optics (32 atoms, 144 k-points, 1 k-point for the optics, 59 empty bands, spin-polarised): 3.4 min on 16 vCPUs (Intel Xeon).", "Together these used 2.3 vCPU-hours."]}}